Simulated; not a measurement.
{"formula": "Cs2RhCl2F4", "space_group": "I4/mmm", "property": "relaxed structure and formation energy", "method": {"name": "r²SCAN", "program": "dft", "known_error": "On oxides and halides in our tests, it missed measured formation enthalpies by 0.07 eV per atom and volumes by 1% on average. Its competing phases and elements may have used any of our builds. Put on one zero, their energies agreed within 0.13 meV per atom in nine of ten, but about one magnetic run in fifty ended in another state."}, "notes": ["A learned potential took the relaxation's first steps, and DFT finished it. No distortion of lower symmetry was looked for, except any that an order of spins or orbitals brings, so the crystal may be unstable against one.", "The hull is built from a list of measured and predicted phases of these elements, in the same method. Most of those were relaxed by a learned potential and then loosely by DFT, which in a few left the potential's cell as it was.", "In our tests the cohesive energies of 22 transition metals missed by 0.4 eV per atom on average, and a compound carries its elements' errors in proportion.", "The formation energy is relative to bcc Cs, fcc Rh, Cl₂ molecules and F₂ molecules.", "Our list of phases has no other structure of this formula, so none was compared.", "The calculation leaves out spin–orbit coupling, which is strong on Rh, and can change or remove the moments, and with them the order and any gap.", "r²SCAN can choose the wrong magnetic order, or give one to a crystal that really has none."], "caution": "Some of these results are doubtful; see the notes after them.", "values": {"formation_energy_eV_per_atom": -2.142, "energy_above_hull_meV_per_atom": 7, "cohesive_energy_eV_per_atom": 3.58, "band_gap_eV": 0.49, "gap_is_direct": true, "least_direct_gap_eV": 0.49, "density_g_per_cm3": 4.1, "volume_Å3_per_atom": 23.19, "magnetic_order": "ferromagnetic", "kind_of_order_is_decided_in_this_method": false, "net_moment_μB_per_formula_unit": 1.0, "dimensions_of_bonding": 3, "is_polar": false, "nearest_neighbours_Å": {"Rh–F": 1.91, "Rh–Cl": 2.34, "Cs–F": 3.31}, "neighbours": {"Cs": "8 F at 3.31 Å and 4 Cl at 3.52 Å [distorted CsF₈Cl₄ cuboctahedron]", "Rh": "4 F at 1.91 Å and 2 Cl at 2.34 Å [RhF₄Cl₂ octahedron]", "Cl": "1 Rh at 2.34 Å and 4 Cs at 3.52 Å", "F": "1 Rh at 1.91 Å and 4 Cs at 3.31 Å"}, "lowest_mixture_of_other_formulas": [{"formula": "Cs2RhF6", "space_group": "P-3m1", "share_of_atoms": 0.667, "formation_energy_eV_per_atom": -2.474, "structure_is_from": "the Materials Project"}, {"formula": "Cs2RhCl6", "space_group": "Fm-3m", "share_of_atoms": 0.333, "formation_energy_eV_per_atom": -1.498, "structure_is_by_analogy": true}], "energy_above_that_mixture_meV_per_atom": 7}, "structure": {"cell": {"a": 7.018, "c": 8.477}, "sites": [["Cs", "4d", 0, 0.5, 0.25], ["Rh", "2a", 0, 0, 0], ["Cl", "4e", 0, 0, 0.276], ["F", "8h", 0.1927, 0.1927, 0]], "relaxed_in": "r²SCAN", "before_relaxation": {"source": "a calculated one from the Alexandria database", "space_group": "I4/mmm", "cell": {"a": 7.118, "c": 8.763}, "sites": [["Cs", "4d", 0, 0.5, 0.25], ["Rh", "2a", 0, 0, 0], ["Cl", "4e", 0, 0, 0.2672], ["F", "8h", 0.1946, 0.1946, 0]]}}, "notes_on_the_results": {"notes": ["Another state ties with parallel spins, which are shown by convention.", "The lowest orders that were compared lie within 1 meV per magnetic atom of each other, so in this method the crystal would order only below about 10 K, if at all, unless other pairs of spins couple more strongly.", "The magnetic order is undecided, since the lowest states are too close to rank with confidence.", "The gap depends on the order: in r²SCAN and on the same k-points, another state, with opposed spins and no net moment, has a gap that is 0.09 eV wider.", "The band gap is direct, at the zone-boundary point k = (0, 0, 1). Both edges of the gap belong to the minority spin. Here k is in the reciprocal axes of the conventional cell.", "Without a U, the gap in r²SCAN of a compound with moments on an open d shell can be several times too narrow."]}, "run_times": {"relaxation_and_ground_state": ["The learned potential PET-MAD, first guess at the structure, which DFT may not use (9 atoms): 15 s on 4 vCPUs (AMD EPYC).", "r²SCAN single point, 9 runs: from 11 s (9 atoms, 96 k-points, spin-polarised, light settings) to 36 s (18 atoms, 48 k-points, spin-polarised, light settings) on 4 vCPUs, summing to 2.6 min.", "r²SCAN single point, 2 runs (18 atoms, spin-polarised): 5 s (64 k-points, light settings) and 11 s (96 k-points) on 16 vCPUs.", "r²SCAN relaxation (9 atoms, 5×5×5 k-mesh, spin-polarised, 7 steps): 12 s on 16 vCPUs (Intel Xeon).", "r²SCAN single point with band energies (9 atoms, 192 k-points, bands at 59 k-points, spin-polarised): 7 s on 16 vCPUs (AMD EPYC).", "r²SCAN single point with band energies (9 atoms, 192 k-points, bands at 3 k-points, spin-polarised): 18 s on 4 vCPUs (Intel Xeon).", "Together these used 22 vCPU-minutes."]}}